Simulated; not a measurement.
{"material": "amorphous SiO₂/largely crystalline HfO₂ with an oxide layer of 75% Zr and 25% Sr", "family": "dipole layers between amorphous silica and largely crystalline hafnia", "design": {"dopant": "Sr", "codopant": "Zr", "share": 75}, "added_cations_1e14_per_cm2": {"Sr": 1.81, "Zr": 5.44}, "method": "Learned potentials made this structure. NEP89 quenched the two films, and PET-MAD relaxed them, and then, with every mass set to 25 u, melted the middle of the stack at 5000 K, held it at 3200 K for 4.5 ps, cooled it to 1400 K in 9 ps and then to 100 K, and relaxed it. r²SCAN at 500 eV (PAW, Γ point, dipole correction) then relaxed it for up to 12 steps, towards 0.12 eV/Å. Atoms tagged 0 stayed where the potentials put them, and those tagged 2 moved as one body. The undoped stacks' and crystalline oxides' values were calculated beforehand in the DFT code, with the same PAW files. A threshold shift is the vacuum step of a blank, which is the same stack with a layer of HfO₂, less this stack's.", "check_against_measurements": "This method missed its check: for six elements, differences between mean shifts were 0.32 V off, where 0.25 was allowed and predicting no change gives 0.44. That supports a large change's direction, and not its size. The other quantities are unchecked. Measured with Sr alone, in other stacks: the most negative of five caps of unknown dose (Kirsch et al., Applied Physics Letters, 2008), whose shifts were 0.25 to 0.6 V in size (Sivasubramani et al., VLSI Symposium 2007). No measured shift was compared for Zr.", "limits": "There is no silicon channel, gate metal or fixed charge, and the layer was put at the interface by hand. The potentials have no explicit long-range electrostatics. PET-MAD's energies favour large dipoles more than r²SCAN's do, so it probably exaggerates differences between layers. The slab's free faces can set its gap. The melt's height is fixed by an assumed volume for each oxide, which the added thickness mostly repeats.", "note": "This is one small glass. Its step scatters from glass to glass by 0.6 to 1.2 V, depending on the layer, so only the mean of many is a prediction. A state's shares are as the DFT code divides it among the atoms, and another division would give other shares.", "zero_of_the_shifts": "The blank only adds HfO₂ to HfO₂, which should shift nothing, yet its vacuum step lies 0.26 ± 0.05 V from that of the stack with no layer, for an unknown cause. So the zero of these shifts is unsure by about that much, and those from the blank were mostly more negative than the measured ones.", "threshold_shift_of_all_cells_V": {"mean": -0.429, "standard_error": 0.064, "cells": 127, "mean_from_the_stack_with_no_layer": -0.161}, "r2SCAN": {"vacuum_step_hafnia_less_silica_eV": -1.601, "slab_gap_eV": 4.183, "highest_filled_state_shares": {"Si": 0.02, "O": 0.94, "Hf": 0.01, "Zr": 0.01, "Sr": 0.02}, "lowest_empty_state_shares": {"Si": 0.02, "O": 0.34, "Hf": 0.07, "Zr": 0.57, "Sr": 0.0}, "threshold_shift_V": -0.194, "largest_force_left_eV_per_angstrom": 0.095, "dopants": {"Sr": {"effective_coordination_number": 5.13, "oxygen_bond_angstrom": 2.624, "share_of_its_oxygens_on_Si": 0.27, "share_of_its_oxygens_on_Hf": 0.82}, "Zr": {"effective_coordination_number": 5.52, "oxygen_bond_angstrom": 2.097, "share_of_its_oxygens_on_Si": 0.39, "share_of_its_oxygens_on_Hf": 0.68}}, "Si_O_Si_bridges": 41, "oxygens_on_one_Si": 14, "O_O_bonds": 0}, "structure_from_the_learned_potentials": {"cell_angstrom": [10.5, 10.5, 29.0], "elements": "Si O O Si O O Si O O O O O O O O O O O Si Si O Si O O O O Si Si O O Si O O Si Si O Si O Si Si O O O O Si Si O O O O O O O Si Si O O O Si Si Si O O Si O O O Si O O O Si O O O O Hf O O O O Hf O O O O Hf O O O O O O Hf O Hf O O Hf O O O O Hf Hf Hf Hf Hf O Hf Hf Hf Hf O Hf Hf Hf O Hf O O O O Hf O Hf O O O O O O O O O O Hf O O Hf O Hf O O Zr O O O O Zr Zr O Sr Sr O O O Zr O Zr O O O Zr O O", "tags": "0010011010001101100100001001101110110010011110000110110111001001011101011112112111121122221212222122122211212111212211221112211122121222112221121111111111111111111111", "positions_angstrom": [[9.808, 4.388, 6.045], [6.827, 3.411, 7.839], [8.789, 7.064, 12.11], [0.954, 9.727, 6.492], [6.502, 7.398, 5.496], [5.054, 6.927, 9.829], [3.047, 4.552, 9.284], [2.878, 5.903, 8.401], [8.652, 7.74, 9.77], [0.759, 0.532, 5.507], [5.803, 4.938, 6.048], [9.678, 7.114, 7.5], [3.614, 5.622, 14.02], [3.69, 1.648, 11.672], [9.866, 4.404, 7.66], [2.92, 8.151, 9.504], [7.613, 9.428, 13.633], [4.779, 7.23, 7.333], [6.358, 0.833, 6.48], [6.649, 0.29, 13.733], [8.28, 4.0, 5.651], [10.03, 7.358, 5.937], [0.396, 3.266, 5.552], [7.738, 0.859, 7.379], [6.269, 4.71, 10.081], [0.888, 8.255, 5.811], [6.811, 3.658, 6.242], [9.733, 7.036, 10.788], [2.365, 9.871, 11.315], [4.859, 0.7, 7.196], [10.414, 4.273, 9.215], [2.96, 7.543, 12.269], [5.364, 3.287, 12.842], [3.263, 0.778, 7.631], [5.836, 3.462, 9.147], [3.683, 4.944, 10.779], [3.914, 7.117, 8.676], [10.159, 9.804, 7.514], [5.304, 2.064, 11.773], [6.037, 6.415, 6.692], [4.265, 3.652, 8.658], [9.59, 1.191, 12.12], [5.824, 2.242, 10.214], [1.542, 3.964, 9.302], [3.658, 7.231, 13.729], [0.844, 1.93, 6.357], [7.196, 6.24, 7.85], [6.655, 10.052, 5.499], [10.175, 5.834, 5.37], [1.189, 1.572, 10.711], [10.089, 5.605, 10.09], [2.39, 1.992, 6.92], [0.658, 7.822, 10.947], [2.632, 0.842, 10.724], [7.415, 8.677, 5.894], [7.76, 1.23, 14.535], [9.707, 3.082, 10.07], [3.234, 0.844, 9.229], [9.21, 0.554, 8.026], [8.287, 7.394, 8.268], [10.05, 1.59, 10.638], [6.299, 2.237, 5.636], [8.869, 8.301, 5.249], [2.228, 8.294, 11.001], [10.222, 1.77, 7.557], [5.795, 6.14, 12.252], [6.295, 0.868, 12.262], [5.208, 5.67, 10.839], [7.6, 8.695, 7.536], [9.272, 0.556, 9.636], [2.43, 9.941, 7.16], [9.134, 5.651, 14.642], [4.696, 4.469, 18.16], [4.633, 0.647, 16.909], [6.223, 9.575, 20.19], [6.253, 8.93, 23.74], [6.387, 5.704, 17.989], [2.672, 7.303, 19.572], [2.755, 8.932, 23.742], [9.876, 7.312, 19.499], [9.776, 9.863, 20.169], [8.578, 2.79, 15.763], [9.797, 4.654, 20.064], [4.5, 6.527, 21.737], [2.45, 10.225, 16.158], [7.591, 5.308, 14.033], [4.498, 2.529, 23.313], [9.751, 6.491, 23.698], [1.002, 9.251, 21.928], [2.752, 3.677, 23.751], [6.052, 7.24, 19.265], [6.249, 1.236, 23.684], [8.76, 1.869, 17.391], [2.752, 10.366, 22.208], [0.994, 1.281, 21.728], [6.254, 10.367, 22.211], [4.498, 1.276, 21.728], [6.301, 8.835, 16.25], [9.753, 10.371, 22.214], [9.753, 8.934, 23.746], [8.07, 7.058, 17.743], [4.503, 9.249, 21.922], [8.002, 1.28, 21.732], [4.503, 7.783, 23.318], [0.905, 3.314, 19.612], [7.954, 3.247, 19.731], [0.999, 2.529, 23.318], [1.017, 8.379, 19.868], [6.246, 3.678, 23.741], [9.881, 0.494, 18.408], [7.866, 8.444, 19.713], [9.825, 5.784, 18.063], [8.004, 7.783, 23.319], [3.657, 2.122, 18.653], [6.25, 5.117, 22.217], [2.75, 5.118, 22.224], [4.426, 8.396, 19.754], [0.918, 4.51, 18.037], [1.002, 7.785, 23.323], [9.75, 1.238, 23.689], [4.024, 8.877, 17.88], [5.228, 0.148, 14.438], [6.284, 4.651, 20.196], [9.752, 5.121, 22.225], [8.005, 6.529, 21.736], [5.045, 2.542, 17.032], [1.162, 1.57, 18.436], [2.716, 4.17, 20.202], [8.002, 4.003, 21.931], [8.006, 9.252, 21.926], [9.616, 2.112, 19.757], [2.752, 6.49, 23.694], [6.567, 3.263, 15.872], [2.748, 1.236, 23.679], [1.001, 4.004, 21.936], [6.255, 6.487, 23.689], [4.47, 9.389, 15.758], [8.206, 9.651, 18.225], [4.497, 4.0, 21.926], [8.0, 2.531, 23.318], [9.749, 3.68, 23.75], [4.591, 3.397, 19.872], [8.036, 4.538, 18.218], [0.998, 6.532, 21.74], [8.156, 8.617, 16.415], [10.248, 2.123, 14.751], [2.904, 7.918, 15.067], [6.286, 2.412, 18.953], [2.833, 9.941, 20.076], [2.834, 0.307, 18.118], [7.196, 7.298, 13.269], [0.492, 7.055, 16.857], [2.837, 5.893, 17.178], [1.723, 3.839, 13.748], [3.975, 3.482, 15.594], [8.735, 7.26, 14.904], [0.964, 9.48, 18.156], [5.413, 4.538, 14.533], [5.634, 5.885, 16.175], [9.692, 0.373, 13.935], [5.132, 7.919, 13.958], [10.442, 5.311, 13.816], [9.72, 9.984, 16.139], [1.02, 8.855, 15.858], [0.546, 9.449, 14.013], [9.231, 4.783, 16.044]]}, "structure_after_r2SCAN": {"cell_angstrom": [10.5, 10.5, 29.0], "elements": "Si O O Si O O Si O O O O O O O O O O O Si Si O Si O O O O Si Si O O Si O O Si Si O Si O Si Si O O O O Si Si O O O O O O O Si Si O O O Si Si Si O O Si O O O Si O O O Si O O O O Hf O O O O Hf O O O O Hf O O O O O O Hf O Hf O O Hf O O O O Hf Hf Hf Hf Hf O Hf Hf Hf Hf O Hf Hf Hf O Hf O O O O Hf O Hf O O O O O O O O O O Hf O O Hf O Hf O O Zr O O O O Zr Zr O Sr Sr O O O Zr O Zr O O O Zr O O", "tags": "0010011010001101100100001001101110110010011110000110110111001001011101011112112111121122221212222122122211212111212211221112211122121222112221121111111111111111111111", "positions_angstrom": [[9.808, 4.388, 6.045], [6.827, 3.411, 7.839], [8.709, 6.985, 12.028], [0.954, 9.727, 6.492], [6.502, 7.398, 5.496], [5.015, 6.861, 9.861], [3.022, 4.529, 9.252], [2.878, 5.903, 8.401], [8.626, 7.76, 9.76], [0.759, 0.532, 5.507], [5.803, 4.938, 6.048], [9.678, 7.114, 7.5], [3.534, 5.444, 13.779], [3.736, 1.516, 11.627], [9.866, 4.404, 7.66], [2.913, 8.18, 9.427], [7.622, 9.316, 13.54], [4.779, 7.23, 7.333], [6.358, 0.833, 6.48], [6.641, 0.169, 13.579], [8.28, 4.0, 5.651], [10.03, 7.358, 5.937], [0.396, 3.266, 5.552], [7.738, 0.859, 7.379], [6.241, 4.622, 10.098], [0.888, 8.255, 5.811], [6.811, 3.658, 6.242], [9.698, 7.01, 10.742], [2.307, 9.828, 11.276], [4.859, 0.7, 7.196], [10.405, 4.259, 9.197], [2.884, 7.414, 12.075], [5.492, 3.116, 12.609], [3.263, 0.778, 7.631], [5.827, 3.412, 9.115], [3.629, 4.864, 10.761], [3.914, 7.117, 8.676], [10.159, 9.804, 7.514], [5.358, 1.868, 11.6], [6.037, 6.415, 6.692], [4.265, 3.652, 8.658], [9.571, 1.221, 12.101], [5.834, 2.095, 10.049], [1.525, 3.938, 9.251], [3.571, 7.047, 13.502], [0.844, 1.93, 6.357], [7.196, 6.24, 7.85], [6.655, 10.052, 5.499], [10.175, 5.834, 5.37], [1.197, 1.585, 10.74], [10.067, 5.597, 10.043], [2.39, 1.992, 6.92], [0.594, 7.835, 10.85], [2.609, 0.796, 10.705], [7.415, 8.677, 5.894], [7.695, 1.145, 14.401], [9.7, 3.074, 10.054], [3.206, 0.828, 9.218], [9.21, 0.554, 8.026], [8.287, 7.394, 8.268], [10.052, 1.594, 10.626], [6.299, 2.237, 5.636], [8.869, 8.301, 5.249], [2.162, 8.271, 10.893], [10.222, 1.77, 7.557], [5.689, 5.928, 12.285], [6.351, 0.667, 12.062], [5.143, 5.56, 10.822], [7.6, 8.695, 7.536], [9.289, 0.544, 9.634], [2.43, 9.941, 7.16], [9.161, 5.485, 14.303], [4.654, 4.205, 17.715], [4.585, 0.364, 16.665], [6.184, 9.18, 19.774], [6.245, 8.55, 23.302], [6.366, 5.362, 17.527], [2.635, 6.993, 19.157], [2.746, 8.553, 23.304], [9.815, 7.033, 19.154], [9.912, 9.609, 19.77], [8.466, 2.689, 15.683], [9.785, 4.364, 19.589], [4.491, 6.148, 21.299], [2.412, 10.045, 15.766], [7.602, 5.159, 13.776], [4.489, 2.15, 22.876], [9.743, 6.111, 23.26], [0.993, 8.872, 21.49], [2.743, 3.298, 23.313], [5.958, 6.856, 18.837], [6.24, 0.857, 23.246], [8.52, 1.629, 17.297], [2.743, 9.987, 21.77], [0.985, 0.902, 21.29], [6.245, 9.988, 21.773], [4.489, 0.897, 21.29], [6.296, 8.609, 15.904], [9.744, 9.992, 21.776], [9.745, 8.555, 23.308], [8.02, 6.744, 17.42], [4.494, 8.87, 21.484], [7.993, 0.901, 21.294], [4.495, 7.404, 22.88], [0.911, 3.036, 19.166], [7.929, 2.817, 19.177], [0.99, 2.15, 22.88], [0.974, 8.085, 19.442], [6.238, 3.298, 23.303], [9.852, 0.215, 18.07], [7.754, 7.95, 19.338], [9.815, 5.5, 17.694], [7.996, 7.404, 22.881], [3.5, 1.942, 18.21], [6.241, 4.738, 21.779], [2.742, 4.739, 21.786], [4.375, 8.075, 19.331], [0.908, 4.222, 17.581], [0.994, 7.406, 22.885], [9.741, 0.859, 23.251], [3.966, 8.557, 17.46], [5.201, 0.063, 14.237], [6.316, 4.296, 19.728], [9.743, 4.741, 21.787], [7.996, 6.15, 21.298], [4.898, 2.293, 16.597], [1.092, 1.306, 17.966], [2.697, 3.949, 19.77], [7.994, 3.624, 21.493], [7.997, 8.873, 21.488], [9.669, 1.828, 19.454], [2.743, 6.111, 23.256], [6.466, 3.177, 15.611], [2.739, 0.856, 23.241], [0.992, 3.625, 21.498], [6.246, 6.108, 23.251], [4.426, 9.16, 15.449], [8.194, 9.297, 17.991], [4.488, 3.621, 21.488], [7.991, 2.152, 22.88], [9.74, 3.301, 23.312], [4.567, 3.122, 19.43], [8.032, 4.153, 17.679], [0.989, 6.152, 21.302], [8.136, 8.421, 16.162], [10.16, 1.991, 14.758], [2.803, 7.677, 14.839], [6.148, 2.072, 18.532], [2.823, 9.63, 19.658], [2.779, 0.055, 17.742], [7.139, 7.185, 13.192], [0.473, 6.833, 16.575], [2.821, 5.709, 16.829], [1.643, 3.549, 13.678], [3.876, 3.242, 15.165], [8.758, 7.079, 14.68], [0.968, 9.208, 17.744], [5.369, 4.401, 14.172], [5.593, 5.769, 15.77], [9.627, 0.272, 13.848], [4.995, 7.852, 13.709], [10.456, 5.181, 13.456], [9.662, 9.85, 15.933], [0.99, 8.634, 15.563], [0.424, 9.289, 13.775], [9.296, 4.628, 15.696]]}, "run_times": ["melt and quench of 2 cells with the learned potential PET-MAD, 64 runs (166 atoms): 2,000 to 5,212 s each on 4 vCPUs (AMD EPYC, Intel Xeon).", "r²SCAN relaxation, 128 runs (166 atoms): 101 to 847 s each on 16 vCPUs (AMD EPYC, Intel Xeon).", "HSE06 single point, 4 runs (166 atoms): 490 to 643 s each on 16 vCPUs (AMD EPYC)."]}